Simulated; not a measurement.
{"formula": "MgCdS2", "space_group": "I-42d", "property": "phonon spectrum", "method": {"name": "harmonic phonons by finite displacements in r²SCAN", "program": "The DFT code for the forces and phonopy 4.13 for the interpolation, with our own scripts for the force constants and sums", "known_error": "In our tests of r²SCAN on insulators without moments, the highest optical frequency at Γ, without any longitudinal shift, was typically 1.3% from the measured one (91 crystals) and the entropy at 298 K 1.2% (62), with nine in ten within about 6 and 4%, but one soft polar mode was 30% too low."}, "notes": ["The force constants are from frozen waves at 4 distinct wavevectors, on a superlattice that is at least 11 Å across.", "The LO–TO splitting is from Born charges and ε∞ found by perturbation theory with r²SCAN.", "The optical frequencies at Γ are without the shift of the longitudinal modes.", "The sums over the modes are given whether or not the crystal survives to each temperature, and leave out anharmonicity and thermal expansion.", "An instability between the calculated wavevectors could be missed, as could a weak one to a uniform strain.", "The Debye temperature is that of a Debye spectrum with the same mean frequency, and can lie far from the usual one, which rests on the sound waves.", "The dispersion's lines are in the reciprocal axes of the conventional cell, and run from Γ up to the wave that doubles the primitive cell. A point with * is interpolated, which is least sure for the lowest branches, and can make a real mode imaginary. At ζ = 0 the longitudinal modes have their shift for that direction.", "Wavevectors q are in the reciprocal axes of the conventional cell.", "The remaining notes are on the crystal's structure and ground state.", "The gap in r²SCAN is typically 20 to 30% too narrow, by our tests."], "structure": {"cell": {"a": 5.763, "c": 11.54}, "sites": [["Mg", "4a", 0, 0, 0], ["Cd", "4b", 0, 0, 0.5], ["S", "8d", 0.2351, 0.25, 0.125]], "relaxed_in": "r²SCAN", "starting_structure": "a calculated one from the Alexandria database"}, "values": {"has_imaginary_modes": false, "highest_frequency_cm-1": 395, "optical_frequencies_at_gamma_cm-1": [68, 68, 84, 99, 130, 130, 206, 206, 245, 260, 260, 260, 273, 273, 289, 320, 320, 340, 340, 341, 350], "highest_longitudinal_frequency_at_gamma_cm-1": 395, "frequencies_at_zone_boundary_cm-1": {"q = (1/2, 1/2, 0)": [48, 48, 54, 54, 68, 68, 115, 115, 175, 175, 216, 216, 255, 255, 267, 267, 292, 292, 335, 335, 338, 338, 353, 353], "q = (1/2, 0, 1/2)": [50, 60, 63, 75, 79, 87, 118, 127, 147, 181, 210, 216, 252, 264, 268, 277, 278, 281, 330, 336, 343, 345, 353, 370], "q = (0, 0, 1)": [52, 52, 62, 62, 71, 71, 111, 111, 159, 159, 218, 218, 257, 257, 276, 276, 288, 288, 330, 330, 338, 338, 373, 373]}, "dispersion_cm-1": {"(ζ, 0, 0)": {"ζ = 0": [0, 0, 0, 68, 68, 84, 99, 130, 132, 206, 212, 245, 260, 260, 270, 273, 273, 289, 320, 330, 340, 341, 350, 390], "ζ = 1/4*": [34, 39, 59, 67, 74, 82, 101, 129, 133, 202, 208, 235, 253, 265, 269, 275, 276, 282, 328, 334, 337, 341, 349, 385], "ζ = 1/2*": [49, 59, 60, 67, 85, 99, 105, 127, 146, 190, 204, 220, 249, 267, 268, 273, 280, 281, 330, 341, 342, 346, 349, 371], "ζ = 3/4*": [53, 58, 60, 69, 73, 84, 109, 119, 162, 169, 208, 217, 253, 262, 271, 274, 282, 285, 329, 340, 341, 348, 363, 364], "ζ = 1": [52, 52, 62, 62, 71, 71, 111, 111, 159, 159, 218, 218, 257, 257, 276, 276, 288, 288, 330, 330, 338, 338, 373, 373]}, "(ζ, ζ, 0)": {"ζ = 0": [0, 0, 0, 68, 68, 84, 99, 130, 132, 206, 212, 245, 260, 260, 270, 273, 273, 289, 320, 330, 340, 341, 350, 390], "ζ = 1/8*": [20, 31, 47, 67, 71, 82, 100, 130, 131, 203, 211, 238, 256, 263, 272, 274, 276, 285, 325, 330, 338, 341, 348, 388], "ζ = 1/4*": [36, 53, 63, 68, 78, 79, 102, 131, 131, 195, 211, 227, 252, 265, 271, 277, 281, 282, 331, 331, 335, 344, 346, 378], "ζ = 3/8*": [46, 51, 62, 63, 66, 75, 108, 124, 152, 188, 213, 219, 250, 263, 269, 269, 287, 290, 331, 333, 337, 346, 348, 362], "ζ = 1/2": [48, 48, 54, 54, 68, 68, 115, 115, 175, 175, 216, 216, 255, 255, 267, 267, 292, 292, 335, 335, 338, 338, 353, 353]}, "(0, 0, ζ)": {"ζ = 0": [0, 0, 0, 68, 68, 84, 103, 130, 130, 206, 206, 245, 260, 260, 273, 273, 288, 289, 320, 320, 340, 340, 341, 395], "ζ = 1/4*": [18, 18, 33, 67, 67, 83, 103, 127, 127, 208, 208, 235, 260, 260, 273, 274, 288, 290, 321, 321, 340, 340, 344, 394], "ζ = 1/2*": [35, 35, 59, 65, 65, 78, 110, 121, 121, 212, 212, 214, 259, 259, 274, 276, 288, 291, 324, 324, 339, 339, 352, 389], "ζ = 3/4*": [47, 47, 63, 63, 69, 74, 114, 114, 130, 187, 216, 216, 258, 258, 275, 277, 288, 290, 328, 328, 338, 338, 363, 382], "ζ = 1": [52, 52, 62, 62, 71, 71, 111, 111, 159, 159, 218, 218, 257, 257, 276, 276, 288, 288, 330, 330, 338, 338, 373, 373]}}, "density_of_states": {"bin_width_cm-1": 20, "percent_of_modes": [0, 1, 9, 12, 3, 6, 4, 2, 1, 3, 8, 1, 6, 12, 7, 0, 9, 12, 3, 1]}, "mean_frequency_cm-1": 211, "mean_frequency_by_element_cm-1": {"Mg": 260, "Cd": 99, "S": 244}, "debye_temperature_of_the_mean_frequency_K": 406, "widest_gap_cm-1": 27, "branch_groups": [{"branches": 18, "range_cm-1": [0, 293], "kinetic_energy_percent": {"S": 52, "Cd": 33, "Mg": 15}}, {"branches": 6, "range_cm-1": [320, 395], "kinetic_energy_percent": {"Mg": 55, "S": 45}}], "zero_point_energy_meV_per_atom": 39.3, "vibrational_free_energy_meV_per_atom": {"50 K": 39, "100 K": 35, "200 K": 18, "298 K": -9, "600 K": -133, "1000 K": -357}, "vibrational_entropy_J_per_K_mol_atoms": {"50 K": 4.0, "100 K": 10.5, "200 K": 22.1, "298 K": 30.6, "600 K": 47.1, "1000 K": 59.6}, "isochoric_heat_capacity_J_per_K_mol_atoms": {"50 K": 6.4, "100 K": 12.9, "200 K": 20.0, "298 K": 22.5, "600 K": 24.3, "1000 K": 24.7}, "isochoric_specific_heat_at_298_K_J_per_g_K": 0.448, "mean_on_site_force_constant_N_per_m": {"Mg": 112, "Cd": 96, "S": 126}, "rms_displacement_along_one_axis_at_298_K_Å": {"Mg": 0.114, "Cd": 0.124, "S": 0.109}, "rms_displacement_along_one_axis_at_0_K_Å": {"Mg": 0.06, "Cd": 0.046, "S": 0.054}, "rms_displacement_by_axis_at_298_K_Å": {"Mg": {"c": 0.113, "perpendicular to c": 0.115}, "Cd": {"c": 0.124, "perpendicular to c": 0.124}, "S": {"c": 0.108, "perpendicular to c": 0.109}}}, "ground_state": {"method": "r²SCAN", "program": "dft", "energy_above_hull_meV_per_atom": 16, "magnetic_order": "none"}, "notes_on_the_results": {"notes": ["The zone's boundary is listed only where a wave doubles the cell. The softest mode there has 80% of its kinetic energy on Cd and 18% on S. Cd moves furthest."]}, "run_times": {"this_property": ["r²SCAN single point, 9 runs (8 atoms, 128 k-points): 13 to 25 s each on 4 vCPUs (AMD EPYC), summing to 3.1 min.", "r²SCAN single point, 23 runs (16 atoms, 64 k-points): 11 to 14 s each on 16 vCPUs (AMD EPYC), summing to 4.7 min.", "r²SCAN DFPT permittivity and Born charges with their ground state (8 atoms, 75 k-points, further k-points of its own for the field's response): 30 s on 4 vCPUs (AMD EPYC).", "phonopy, phonon spectrum and thermal properties from given force constants (8 atoms): 3 s on 4 vCPUs (AMD EPYC).", "phonopy, phonon density of states from given force constants (8 atoms): 2 s on 4 vCPUs (AMD EPYC).", "phonopy, phonon dispersion from given force constants (8 atoms): 2 s on 4 vCPUs (AMD EPYC).", "Together these used 90 vCPU-minutes."]}}